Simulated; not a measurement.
{"formula": "KNaFeSi4O10", "space_group": "P-1", "property": "infrared spectrum", "method": {"name": "r²SCAN+U (U = 2.5 eV on Fe), from the harmonic vibrations at Γ and the Born charges, with those charges from Berry phases, and with the electronic permittivity in HSE06", "program": "dft", "known_error": "In our tests of r²SCAN on 200 measured infrared and Raman lines of 41 crystals, half of the frequencies were within 1.6% and nine in ten within 7%, soft ones worst, but no intensity was compared with a measurement; none of those tests was on a magnet."}, "notes": ["In our tests HSE06's electronic permittivity was 5% below the measured one in MnO, and 7 to 25% below PBEsol+U's in four oxides.", "By symmetry, the optical modes are 51Ag, seen in Raman spectra alone; and 48Au, seen in infrared spectra alone.", "Only a few kinds of bond are examined in naming a mode's motion, so it may also stretch others.", "The lines are at their harmonic, transverse frequencies. Stability away from Γ wasn't calculated. Intensities are areas, averaged over directions and for a mole of the formula as it's written. A relative one has the largest as 100, and is null where symmetry forbids the line. Only the main shares of the kinetic energy are given.", "The remaining notes are on the crystal's structure and ground state.", "In our tests on oxides, the gap in r²SCAN with a U missed measured ones by 0.5 eV on average, and was about as often too wide as too narrow.", "r²SCAN+U can choose the wrong magnetic order, or give one to a crystal that really has none."], "caution": "Some of these results are doubtful; see the notes after them.", "structure": {"cell": {"a": 6.99, "b": 8.118, "c": 9.952, "alpha": 104.68, "beta": 101.24, "gamma": 114.37}, "sites": [["K", "2i", 0.1742, 0.3067, 0.0096], ["Na", "2i", 0.2485, 0.7823, 0.4093], ["Fe", "2i", 0.2503, 0.1992, 0.5918], ["Si", "2i", 0.1024, 0.8674, 0.7283], ["Si", "2i", 0.2537, 0.5847, 0.7849], ["Si", "2i", 0.3275, 0.1278, 0.2709], ["Si", "2i", 0.424, 0.8051, 0.1316], ["O", "2i", 0.0853, 0.908, 0.5797], ["O", "2i", 0.0865, 0.6561, 0.7115], ["O", "2i", 0.0946, 0.1296, 0.2079], ["O", "2i", 0.147, 0.355, 0.7173], ["O", "2i", 0.2789, 0.9175, 0.1592], ["O", "2i", 0.2925, 0.648, 0.9618], ["O", "2i", 0.3323, 0.0372, 0.8639], ["O", "2i", 0.3941, 0.1458, 0.4377], ["O", "2i", 0.4371, 0.6981, 0.2427], ["O", "2i", 0.4934, 0.6991, 0.7651]], "relaxed_in": "r²SCAN+U (U = 2.5 eV on Fe)", "starting_structure": "a measured one from the Crystallography Open Database"}, "values": {"infrared_active_lines": 48, "strongest_line_cm-1": 1016, "its_intensity_km_per_mol": 1816, "total_intensity_km_per_mol": 10870, "highest_polar_longitudinal_frequency_cm-1": 1183, "lines": [{"frequency_cm-1": 56, "symmetry": "Ag", "relative_intensity": null, "raman_active": true, "kinetic_energy": "O 60%, Si 28%"}, {"frequency_cm-1": 66, "symmetry": "Ag", "relative_intensity": null, "raman_active": true, "kinetic_energy": "O 67%"}, {"frequency_cm-1": 68, "symmetry": "Ag", "relative_intensity": null, "raman_active": true, "kinetic_energy": "O 43%, K 28%, Si 18%"}, {"frequency_cm-1": 74, "symmetry": "Au", "relative_intensity": 1, "raman_active": false, "kinetic_energy": "K 55%, O 35%"}, {"frequency_cm-1": 85, "symmetry": "Ag", "relative_intensity": null, "raman_active": true, "kinetic_energy": "K 68%, O 20%"}, {"frequency_cm-1": 93, "symmetry": "Au", "relative_intensity": 3, "raman_active": false, "kinetic_energy": "K 54%, O 37%"}, {"frequency_cm-1": 97, "symmetry": "Ag", "relative_intensity": null, "raman_active": true, "kinetic_energy": "O 45%, K 35%"}, {"frequency_cm-1": 105, "symmetry": "Au", "relative_intensity": 1, "raman_active": false, "kinetic_energy": "O 68%, Na 16%"}, {"frequency_cm-1": 108, "symmetry": "Au", "relative_intensity": 1, "raman_active": false, "kinetic_energy": "Na 63%, O 23%"}, {"frequency_cm-1": 111, "symmetry": "Ag", "relative_intensity": null, "raman_active": true, "kinetic_energy": "Na 63%, O 16%"}, {"frequency_cm-1": 123, "symmetry": "Ag", "relative_intensity": null, "raman_active": true, "kinetic_energy": "O 31%, K 29%, Fe 21%"}, {"frequency_cm-1": 127, "symmetry": "Au", "relative_intensity": 1, "raman_active": false, "kinetic_energy": "K 56%, O 24%"}, {"frequency_cm-1": 130, "symmetry": "Ag", "relative_intensity": null, "raman_active": true, "kinetic_energy": "O 44%, Si 20%, Na 18%"}, {"frequency_cm-1": 132, "symmetry": "Au", "relative_intensity": 0, "raman_active": false, "kinetic_energy": "O 55%, K 17%"}, {"frequency_cm-1": 135, "symmetry": "Ag", "relative_intensity": null, "raman_active": true, "kinetic_energy": "O 42%, K 28%, Na 17%"}, {"frequency_cm-1": 146, "symmetry": "Au", "relative_intensity": 3, "raman_active": false, "kinetic_energy": "K 42%, O 22%, Fe 22%"}, {"frequency_cm-1": 150, "symmetry": "Ag", "relative_intensity": null, "raman_active": true, "kinetic_energy": "K 27%, Na 27%, O 26%"}, {"frequency_cm-1": 150, "symmetry": "Au", "relative_intensity": 1, "raman_active": false, "kinetic_energy": "Na 36%, Fe 25%, O 25%"}, {"frequency_cm-1": 160, "symmetry": "Ag", "relative_intensity": null, "raman_active": true, "kinetic_energy": "Na 38%, Fe 28%"}, {"frequency_cm-1": 166, "symmetry": "Au", "relative_intensity": 3, "raman_active": false, "kinetic_energy": "O 29%, Na 23%, K 22%"}, {"frequency_cm-1": 168, "symmetry": "Ag", "relative_intensity": null, "raman_active": true, "kinetic_energy": "O 51%, Fe 18%, Si 17%"}, {"frequency_cm-1": 174, "symmetry": "Au", "relative_intensity": 1, "raman_active": false, "kinetic_energy": "Na 39%, O 34%, Fe 19%"}, {"frequency_cm-1": 174, "symmetry": "Ag", "relative_intensity": null, "raman_active": true, "kinetic_energy": "Fe 52%, O 24%"}, {"frequency_cm-1": 194, "symmetry": "Au", "relative_intensity": 2, "raman_active": false, "kinetic_energy": "O 65%, Si 15%"}, {"frequency_cm-1": 198, "symmetry": "Ag", "relative_intensity": null, "raman_active": true, "kinetic_energy": "O 55%, Na 25%, Si 19%"}, {"frequency_cm-1": 200, "symmetry": "Ag", "relative_intensity": null, "raman_active": true, "kinetic_energy": "Na 41%, O 35%"}, {"frequency_cm-1": 206, "symmetry": "Au", "relative_intensity": 4, "raman_active": false, "kinetic_energy": "O 52%, Fe 19%"}, {"frequency_cm-1": 207, "symmetry": "Ag", "relative_intensity": null, "raman_active": true, "kinetic_energy": "Fe 39%, O 38%, Na 18%"}, {"frequency_cm-1": 214, "symmetry": "Au", "relative_intensity": 2, "raman_active": false, "kinetic_energy": "O 41%, Na 37%, Fe 20%"}, {"frequency_cm-1": 220, "symmetry": "Au", "relative_intensity": 3, "raman_active": false, "kinetic_energy": "O 62%, Fe 15%"}, {"frequency_cm-1": 229, "symmetry": "Ag", "relative_intensity": null, "raman_active": true, "kinetic_energy": "O 66%, Si 18%"}, {"frequency_cm-1": 231, "symmetry": "Ag", "relative_intensity": null, "raman_active": true, "kinetic_energy": "O 59%, Si 23%"}, {"frequency_cm-1": 243, "symmetry": "Au", "relative_intensity": 3, "raman_active": false, "kinetic_energy": "O 74%"}, {"frequency_cm-1": 247, "symmetry": "Au", "relative_intensity": 5, "raman_active": false, "kinetic_energy": "O 72%"}, {"frequency_cm-1": 252, "symmetry": "Au", "relative_intensity": 0, "raman_active": false, "kinetic_energy": "O 77%, Si 19%"}, {"frequency_cm-1": 256, "symmetry": "Ag", "relative_intensity": null, "raman_active": true, "kinetic_energy": "O 85%"}, {"frequency_cm-1": 267, "symmetry": "Ag", "relative_intensity": null, "raman_active": true, "kinetic_energy": "O 64%, Si 24%"}, {"frequency_cm-1": 274, "symmetry": "Ag", "relative_intensity": null, "raman_active": true, "kinetic_energy": "O 87%"}, {"frequency_cm-1": 279, "symmetry": "Au", "relative_intensity": 1, "raman_active": false, "kinetic_energy": "O 89%"}, {"frequency_cm-1": 291, "symmetry": "Ag", "relative_intensity": null, "raman_active": true, "kinetic_energy": "O 84%"}, {"frequency_cm-1": 308, "symmetry": "Au", "relative_intensity": 5, "raman_active": false, "kinetic_energy": "O 53%, Fe 25%, Si 22%"}, {"frequency_cm-1": 323, "symmetry": "Au", "relative_intensity": 2, "raman_active": false, "kinetic_energy": "O 68%, Si 30%"}, {"frequency_cm-1": 326, "symmetry": "Ag", "relative_intensity": null, "raman_active": true, "kinetic_energy": "O 72%, Si 19%"}, {"frequency_cm-1": 330, "symmetry": "Ag", "relative_intensity": null, "raman_active": true, "kinetic_energy": "O 79%"}, {"frequency_cm-1": 340, "symmetry": "Au", "relative_intensity": 0, "raman_active": false, "kinetic_energy": "O 82%, Si 17%"}, {"frequency_cm-1": 351, "symmetry": "Au", "relative_intensity": 3, "raman_active": false, "kinetic_energy": "O 81%"}, {"frequency_cm-1": 352, "symmetry": "Ag", "relative_intensity": null, "raman_active": true, "kinetic_energy": "O 76%, Si 21%"}, {"frequency_cm-1": 366, "symmetry": "Au", "relative_intensity": 5, "raman_active": false, "kinetic_energy": "O 85%"}, {"frequency_cm-1": 372, "symmetry": "Ag", "relative_intensity": null, "raman_active": true, "kinetic_energy": "O 85%"}, {"frequency_cm-1": 384, "symmetry": "Ag", "relative_intensity": null, "raman_active": true, "kinetic_energy": "O 79%, Si 17%"}, {"frequency_cm-1": 401, "symmetry": "Au", "relative_intensity": 8, "raman_active": false, "kinetic_energy": "O 78%, Si 21%"}, {"frequency_cm-1": 409, "symmetry": "Ag", "relative_intensity": null, "raman_active": true, "kinetic_energy": "O 79%, Si 19%"}, {"frequency_cm-1": 412, "symmetry": "Au", "relative_intensity": 24, "raman_active": false, "kinetic_energy": "O 69%, Si 31%"}, {"frequency_cm-1": 416, "symmetry": "Au", "relative_intensity": 12, "raman_active": false, "kinetic_energy": "O 72%, Si 26%"}, {"frequency_cm-1": 418, "symmetry": "Ag", "relative_intensity": null, "raman_active": true, "kinetic_energy": "O 71%, Si 28%"}, {"frequency_cm-1": 422, "symmetry": "Au", "relative_intensity": 4, "raman_active": false, "kinetic_energy": "O 75%, Si 24%"}, {"frequency_cm-1": 437, "symmetry": "Ag", "relative_intensity": null, "raman_active": true, "kinetic_energy": "O 84%"}, {"frequency_cm-1": 441, "symmetry": "Ag", "relative_intensity": null, "raman_active": true, "kinetic_energy": "O 65%, Si 35%"}, {"frequency_cm-1": 455, "symmetry": "Au", "relative_intensity": 15, "raman_active": false, "kinetic_energy": "O 66%, Si 33%"}, {"frequency_cm-1": 461, "symmetry": "Ag", "relative_intensity": null, "raman_active": true, "kinetic_energy": "O 72%, Si 26%"}, {"frequency_cm-1": 463, "symmetry": "Au", "relative_intensity": 6, "raman_active": false, "kinetic_energy": "O 80%, Si 20%"}, {"frequency_cm-1": 485, "symmetry": "Au", "relative_intensity": 9, "raman_active": false, "kinetic_energy": "O 70%, Si 26%"}, {"frequency_cm-1": 485, "symmetry": "Ag", "relative_intensity": null, "raman_active": true, "kinetic_energy": "O 73%, Si 24%"}, {"frequency_cm-1": 485, "symmetry": "Au", "relative_intensity": 4, "raman_active": false, "kinetic_energy": "O 78%, Si 17%"}, {"frequency_cm-1": 506, "symmetry": "Ag", "relative_intensity": null, "raman_active": true, "kinetic_energy": "O 70%, Si 26%"}, {"frequency_cm-1": 516, "symmetry": "Ag", "relative_intensity": null, "raman_active": true, "kinetic_energy": "O 87%"}, {"frequency_cm-1": 521, "symmetry": "Au", "relative_intensity": 11, "raman_active": false, "kinetic_energy": "O 85%"}, {"frequency_cm-1": 588, "symmetry": "Au", "relative_intensity": 18, "raman_active": false, "kinetic_energy": "O 51%, Si 47%"}, {"frequency_cm-1": 593, "symmetry": "Ag", "relative_intensity": null, "raman_active": true, "kinetic_energy": "O 59%, Si 41%"}, {"frequency_cm-1": 622, "symmetry": "Au", "relative_intensity": 5, "raman_active": false, "kinetic_energy": "O 64%, Si 35%"}, {"frequency_cm-1": 668, "symmetry": "Ag", "relative_intensity": null, "raman_active": true, "kinetic_energy": "Si 61%, O 39%"}, {"frequency_cm-1": 680, "symmetry": "Ag", "relative_intensity": null, "raman_active": true, "kinetic_energy": "Si 50%, O 49%"}, {"frequency_cm-1": 687, "symmetry": "Au", "relative_intensity": 14, "raman_active": false, "kinetic_energy": "Si 56%, O 44%"}, {"frequency_cm-1": 703, "symmetry": "Ag", "relative_intensity": null, "raman_active": true, "kinetic_energy": "Si 57%, O 43%"}, {"frequency_cm-1": 740, "symmetry": "Au", "relative_intensity": 5, "raman_active": false, "kinetic_energy": "Si 70%, O 30%"}, {"frequency_cm-1": 758, "symmetry": "Au", "relative_intensity": 4, "raman_active": false, "kinetic_energy": "Si 83%, O 17%", "motion": "stretches Si–O"}, {"frequency_cm-1": 782, "symmetry": "Ag", "relative_intensity": null, "raman_active": true, "kinetic_energy": "Si 80%, O 20%", "motion": "stretches Si–O"}, {"frequency_cm-1": 786, "symmetry": "Au", "relative_intensity": 4, "raman_active": false, "kinetic_energy": "Si 76%, O 24%", "motion": "stretches Si–O"}, {"frequency_cm-1": 793, "symmetry": "Ag", "relative_intensity": null, "raman_active": true, "kinetic_energy": "Si 74%, O 26%", "motion": "stretches Si–O"}, {"frequency_cm-1": 984, "symmetry": "Ag", "relative_intensity": null, "raman_active": true, "kinetic_energy": "O 76%, Si 24%", "motion": "stretches Si–O"}, {"frequency_cm-1": 984, "symmetry": "Au", "relative_intensity": 95, "raman_active": false, "kinetic_energy": "O 76%, Si 24%", "motion": "stretches Si–O"}, {"frequency_cm-1": 995, "symmetry": "Ag", "relative_intensity": null, "raman_active": true, "kinetic_energy": "O 72%, Si 28%", "motion": "stretches Si–O"}, {"frequency_cm-1": 1003, "symmetry": "Au", "relative_intensity": 5, "raman_active": false, "kinetic_energy": "O 69%, Si 31%", "motion": "stretches Si–O"}, {"frequency_cm-1": 1003, "symmetry": "Ag", "relative_intensity": null, "raman_active": true, "kinetic_energy": "O 67%, Si 33%", "motion": "stretches Si–O"}, {"frequency_cm-1": 1009, "symmetry": "Au", "relative_intensity": 42, "raman_active": false, "kinetic_energy": "O 71%, Si 29%", "motion": "stretches Si–O"}, {"frequency_cm-1": 1015, "symmetry": "Ag", "relative_intensity": null, "raman_active": true, "kinetic_energy": "O 68%, Si 32%", "motion": "stretches Si–O"}, {"frequency_cm-1": 1016, "symmetry": "Au", "relative_intensity": 100, "raman_active": false, "kinetic_energy": "O 67%, Si 33%", "motion": "stretches Si–O"}, {"frequency_cm-1": 1019, "symmetry": "Ag", "relative_intensity": null, "raman_active": true, "kinetic_energy": "O 69%, Si 31%", "motion": "stretches Si–O"}, {"frequency_cm-1": 1027, "symmetry": "Au", "relative_intensity": 42, "raman_active": false, "kinetic_energy": "O 66%, Si 34%", "motion": "stretches Si–O"}, {"frequency_cm-1": 1032, "symmetry": "Ag", "relative_intensity": null, "raman_active": true, "kinetic_energy": "O 65%, Si 35%", "motion": "stretches Si–O"}, {"frequency_cm-1": 1036, "symmetry": "Au", "relative_intensity": 45, "raman_active": false, "kinetic_energy": "O 62%, Si 38%", "motion": "stretches Si–O"}, {"frequency_cm-1": 1076, "symmetry": "Au", "relative_intensity": 7, "raman_active": false, "kinetic_energy": "O 71%, Si 29%", "motion": "stretches Si–O"}, {"frequency_cm-1": 1081, "symmetry": "Au", "relative_intensity": 43, "raman_active": false, "kinetic_energy": "O 79%, Si 21%", "motion": "stretches Si–O"}, {"frequency_cm-1": 1090, "symmetry": "Ag", "relative_intensity": null, "raman_active": true, "kinetic_energy": "O 77%, Si 22%", "motion": "stretches Si–O"}, {"frequency_cm-1": 1106, "symmetry": "Ag", "relative_intensity": null, "raman_active": true, "kinetic_energy": "O 80%, Si 20%", "motion": "stretches Si–O"}, {"frequency_cm-1": 1109, "symmetry": "Au", "relative_intensity": 7, "raman_active": false, "kinetic_energy": "O 80%, Si 20%", "motion": "stretches Si–O"}, {"frequency_cm-1": 1110, "symmetry": "Ag", "relative_intensity": null, "raman_active": true, "kinetic_energy": "O 61%, Si 39%", "motion": "stretches Si–O"}, {"frequency_cm-1": 1132, "symmetry": "Ag", "relative_intensity": null, "raman_active": true, "kinetic_energy": "O 80%, Si 19%", "motion": "stretches Si–O"}, {"frequency_cm-1": 1140, "symmetry": "Au", "relative_intensity": 17, "raman_active": false, "kinetic_energy": "O 78%, Si 22%", "motion": "stretches Si–O"}]}, "ground_state": {"method": "r²SCAN+U", "program": "dft", "energy_above_hull_meV_per_atom": 0, "magnetic_order": "ferromagnetic", "kind_of_order_is_decided_in_this_method": false}, "notes_on_the_results": {"notes": ["The second strongest line, at 984 cm⁻¹, is 95% as strong as the strongest, so a small error could make them change places.", "The Born charges, as means over directions and each element's atoms, are 1.21 for K, 1.08 for Na, 2.13 for Fe, 3.15 for Si and −1.70 for O. A line's dipole needn't follow from the mean Born charges, since their principal values run from 1.58 to 2.56 for Fe and from −3.14 to −0.97 for O.", "The remaining notes are on the crystal's structure and ground state.", "The lowest calculated mixture of competing phases rests on the fitted energy of Fe, with which that metal's compounds are usually off by 0.1 eV for each of its atoms, and seldom by over 0.3. Alloys and other metal-rich compounds of Fe are left out in r²SCAN+U, and one of them might lower the mixture.", "The magnetic order is undecided, since the lowest states are too close to rank with confidence."]}, "run_times": {"this_property": ["r²SCAN+U finite-difference Γ-point phonons with their ground state (34 atoms, 40 k-points, spin-polarised): 43 min on 16 vCPUs (AMD EPYC).", "r²SCAN+U single point with Berry-phase polarisation, 103 runs (34 atoms, 60 k-points, spin-polarised): 28 to 95 s each on 16 vCPUs, summing to 1.7 h.", "HSE06 single point (34 atoms, 12 k-points, spin-polarised): 8.4 min on 16 vCPUs (AMD EPYC).", "HSE06 DFPT permittivity and Born charges with their ground state (34 atoms, 12 k-points, further k-points of its own for the field's response, spin-polarised): 10 min on 32 vCPUs (AMD EPYC).", "Together these used 46 vCPU-hours."]}}